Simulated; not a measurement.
{"formula": "YFe2", "space_group": "Fd-3m", "property": "optical response and colour of a metal", "method": {"name": "r²SCAN", "program": "dft", "known_error": "In our tests on 21 metals, its reflectance near 633 nm missed the measured one by 4 percentage points in the median, but by 19 to 28 in copper, TiN and AuAl₂, and in an earlier test by 38 in VN."}, "notes": ["The spectrum is that of independent particles, without local fields or spin–orbit coupling. The free electrons' damping isn't calculated, but taken as 0.1 eV. The transitions between bands are smeared by 0.1 eV, and their lifetimes, which would smooth peaks and dips, are left out.", "A reflectance is a flat surface's at normal incidence, and the colour is that of its mirror reflection in daylight. They and ε are means over polarisations. The film is free-standing and has that mean ε, and the sunlight is AM1.5G. The sphere is far smaller than the wavelength, and a value for a range is a mean over photon energy. The dip is the lowest clear local minimum from 390 to 750 nm, and its place is only rough.", "These are the figures of the magnetic order that is given, and can change much with that order. The plasma energy and colour can be far off if the moments are false.", "The lowest plasmon is taken as the first energy at which ε₁ rises through zero with an ε₂ under 2, or under 5 if that zero is sharp. The strongest peak of energy loss can lie far higher. Over 8 eV ε₁ often grazes zero, so the plasmon can be many eV wide, and another zero could have counted. Its energy hasn't been tested against measurement.", "The remaining notes are on the crystal's structure and ground state.", "r²SCAN puts the magnetic metals Cr, Fe and Co too low in energy beside many of their compounds, so one that has been made can seem unstable, most of all where that element is among its competing phases.", "r²SCAN can give a metal moments that are too large, or that the real one lacks, and can choose the wrong order."], "structure": {"origin_choice": 2, "cell": {"a": 7.36}, "sites": [["Y", "8a", 0.125, 0.125, 0.125], ["Fe", "16d", 0.5, 0.5, 0.5]], "relaxed_in": "r²SCAN", "starting_structure": "a calculated one from the Materials Project"}, "values": {"unscreened_plasma_energy_of_free_electrons_eV": 3.36, "lowest_plasmon_eV": 8.48, "interband_onset_eV": null, "reflectance_percent": {"450 nm": 48, "550 nm": 59, "633 nm": 60, "650 nm": 61}, "permittivity_at_633_nm": {"ε1": -4.2, "ε2": 25}, "dip_in_reflectance": {"wavelength_nm": 440, "reflectance_percent": 48}, "interband_ε2": {"0.5 eV": 58, "0.75 eV": 37, "1 eV": 31, "1.25 eV": 30, "1.5 eV": 26, "2 eV": 24, "3 eV": 14, "5 eV": 6.3}, "plasmonic_quality_−ε1/ε2_at_633_nm": 0.17, "colour_CIELAB": {"L*": 81, "a*": -1, "b*": 9, "C*": 9}, "sunlight_absorbed_by_an_opaque_piece_percent": 42, "daylight_through_a_10_nm_film_percent": 22, "absorption_of_a_small_sphere_in_water_um2_per_um3": {"400 to 700 nm": 16, "700 to 1350 nm": 4.6}, "mean_interband_ε2_from_800_to_2500_nm": 34}, "ground_state": {"method": "r²SCAN", "program": "dft", "energy_above_hull_meV_per_atom": 56, "magnetic_order": "ferrimagnetic"}, "notes_on_the_results": {"notes": ["The mean ε₁ first rises through zero at 0.88 eV, but with an ε₂ of 34 that is too damped to count as a plasmon. The lowest zero that is sharp, or has little loss, is the plasmon at 8.48 eV.", "The mean ε₂ of the transitions between bands is already over 1 at 0.3 eV, the lowest energy that is looked at, so no onset is given. A clear window, in which it stays under 1 just above the plasmon, is looked for only where the plasmon lies under 5 eV.", "The absorption of a small sphere of it in water has no strong, clear peak between 0.5 and 5 eV, but rises to 81 μm² per μm³ by 5 eV. The sphere's plasmon needs ε₁ near −3.5 and a small ε₂."]}, "run_times": {"this_property": ["r²SCAN single point with independent-particle optics (6 atoms, 1,024 k-points, 61 empty bands, spin-polarised): 3.2 min on 4 vCPUs (AMD EPYC)."]}}